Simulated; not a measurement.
{"formula": "Sr2ZnP2", "space_group": "Cmc2_1", "property": "point defect", "of": {"defect": "Li on Sr's site", "site": ["Sr", "4a", 0, 0.0348, 0]}, "method": {"name": "HSE06 supercell at one k-point, with the atoms held where r²SCAN+rVV10 left them after a search in PBEsol, and corrected for its size", "program": "VASP 6.6.1, with our DFT code for the band gap and the permittivities, and pydefect 0.10.1 for the correction"}, "notes": ["Charges from +1 to −1 were calculated, in a supercell of 50 atoms whose images lie 11.1 Å apart. There, at one mean-value k-point, away from Γ, VASP relaxed eleven defect structures with PBEsol, and then, with r²SCAN+rVV10, the best at each charge that the defect held. A relaxation stops, often at its first step in the second functional, once it is predicted to gain under 4 meV more in the first or 8 meV in the second, and that gain is counted. One that runs out of steps may have up to 50 meV left. The size correction (after Kumagai and Oba) uses a static permittivity of 14.3 to 18.2 by axis. Of two sites it is on the one that is lowest at a charge of −1, by 0.32 eV in PBEsol. Its other charges were started only there, and on another site its levels may differ.", "Only the nearest neighbours are listed, so longer bonds may be left out.", "A shallow level's depth isn't the hybrid's own, since the model takes its mass and permittivity from the study in r²SCAN.", "The remaining notes are on the crystal's structure and ground state.", "The gap in r²SCAN+rVV10 is typically 20 to 30% too narrow, by our tests."], "caution": "Some of these results are doubtful; see the notes after them.", "values": {"host_band_gap_eV": 1.54, "stable_charges": [0, -1], "transition_levels": [{"charges": "0/-1", "above_valence_band_eV": 0.02, "below_conduction_band_eV": 1.52, "kind": "shallow acceptor"}]}, "structure": {"cell": {"a": 4.197, "b": 16.093, "c": 7.395}, "sites": [["Sr", "4a", 0, 0.0348, 0], ["Sr", "4a", 0, 0.2064, 0.3281], ["Zn", "4a", 0, 0.4054, 0.1412], ["P", "4a", 0, 0.165, 0.7215], ["P", "4a", 0, 0.4385, 0.7982]], "relaxed_in": "r²SCAN+rVV10", "starting_structure": "a calculated one from the Alexandria database"}, "ground_state": {"method": "r²SCAN+rVV10", "program": "our DFT code", "energy_above_hull_meV_per_atom": 0, "magnetic_order": "none"}, "notes_on_the_results": {"notes": ["VASP then ran HSE06 on three of the defect's structures and on the perfect cell, with the atoms held. Those are the states that were stable in r²SCAN or might become so, and the hybrid hasn't tested any other charge. The valence-band top is the perfect cell's highest level, moved by r²SCAN's step from its k-point to the true top, and the gap of 1.5 eV is HSE06's by our DFT code.", "As the Fermi level rises through the gap, the defect's charge goes from 0 to −1. (0/−1) is shallow: no deeper state of its hole was found, and a hydrogen-like model with a calculated band mass of 0.43 free-electron masses binds it by roughly 0.021 eV. No positive state was found to be stable in the gap (though the crossing (+1/−1) lies only 0.19 eV inside the valence band).", "Counting from the valence-band top, the study from r²SCAN+rVV10's energies, in the same gap, has (0/−1) shallow, about 0.021 eV from the valence-band top by a hydrogen-like model.", "At a charge of −1, it has 3 P at 2.65 to 2.71 Å and 4 Zn at 3.01 to 3.17 Å, where Sr had 5 P at 2.94 to 3.07 Å and 4 Zn at 3.14 to 3.52 Å (of which 2 P are now 3.32 to 3.37 Å away), and lies 0.4 Å off the site.", "In HSE06 some of the charge is in a band at a charge of 0, so that state is left out.", "These further numbers aren't settled. A state at a charge of 0 isn't counted, since some of the charge is in a band. If it is counted, then by HSE06's own states, at +1, 0 and −1, (0/−1) lies 0.05 eV inside the valence band. The energy of so spread a hole depends on the cell. At its one k-point, the perfect crystal's highest filled level lies 0.32 eV below the valence-band top, and the hole gains up to 0.10 eV by exchange with itself."], "on_the_method": {"known_error": "Only two deep acceptors' levels were checked, which were 0.06 and 0.13 eV deeper than measured."}}, "run_times": {"this_property": ["Our DFT code, r²SCAN single point, 2 runs (10 atoms): 15 s (160 k-points) and 18 s (48 k-points) on 4 vCPUs (AMD EPYC).", "Our DFT code, r²SCAN single point with band energies, 2 runs (10 atoms, 48 k-points): 11 s (bands at 8 k-points) and 24 s (bands at 66 k-points) on 4 vCPUs (AMD EPYC).", "Our DFT code, HSE06 single point (10 atoms, 80 k-points): 48 s on 16 vCPUs (AMD EPYC).", "Our DFT code, r²SCAN single point with band energies (10 atoms, 80 k-points, bands at 4 k-points): 19 s on 4 vCPUs (Intel Xeon).", "Our DFT code, r²SCAN DFPT Γ-point phonons, permittivity and Born charges with their ground state (10 atoms, 120 k-points, 540-point k-mesh for the density and further k-points of its own for the field's response): 68 s on 16 vCPUs (AMD EPYC).", "pydefect, finite-size charge corrections, 14 runs: 1 to 2 s each on 4 vCPUs, summing to 27 s.", "Its runs, timed or not, include those on the perfect crystal, and the semilocal search for the defect's structures."]}}